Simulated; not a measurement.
{"formula": "Ir", "space_group": "Fm-3m", "property": "dilute substitutional solute", "of": {"solute": "Sc"}, "method": {"name": "r²SCAN supercell, relaxed in a fixed cell and corrected for its strain", "program": "dft", "known_error": "In pure non-magnetic metals, plain r²SCAN missed 22 measured heats of solution by 0.13 eV on average and up to 0.5, 32 changes of volume by 0.6 Å³ and up to 3.8, with transition metals' the worst, and 18 bindings with a vacancy by 0.07 eV and up to 0.2, and all three heats at saturation were 0.3 to 0.7 eV too high."}, "notes": ["One atom of Sc took the place of one of Ir in a supercell of 48 atoms that repeats every 9.4 Å, and the atoms were relaxed in the fixed cell.", "No site between the atoms was calculated. Each relaxation kept its starting symmetry, so a lower form with less would have been missed. Zero-point motion and the entropy of vibrations are left out.", "The values leave out spin–orbit coupling."], "caution": "The crystal's structure or ground state is in some doubt; see the notes after the results.", "values": {"replaces": "Ir", "heat_of_solution_from_its_element_eV": -2.36, "heat_of_solution_at_saturation_eV": 0.75, "change_of_volume_Å3_per_solute_atom": 2.9, "strongest_binding_with_a_neighbouring_vacancy_eV": -0.15}, "structure": {"cell": {"a": 3.844}, "sites": [["Ir", "4a", 0, 0, 0]], "relaxed_in": "r²SCAN", "starting_structure": "a measured one from the Crystallography Open Database"}, "ground_state": {"method": "r²SCAN", "program": "dft", "energy_above_hull_meV_per_atom": 0, "magnetic_order": "none"}, "notes_on_the_results": {"notes": ["Its heat of solution is −2.36 eV, counted from hcp Sc (space group P6_3/mmc, ferromagnetic in r²SCAN, unlike the real metal; the moments lower it by about 40 meV per atom), so dissolving it gives off heat. At saturation the heat is 0.75 eV, with a chemical potential, counted from the element at 0 K, of −3.11 eV for Sc, in equilibrium with solid ScIr₇ from Alexandria. That heat depends on how stable solid ScIr₇ really is, for which only a predicted structure was used. The higher that is, the less dissolves.", "Relaxing moves the nearest atoms: 12 Ir by 0.01 Å outwards on average. By the cell's stress and the host's bulk modulus, each atom of Sc would swell the crystal by 2.9 Å³, or 21% of a mean atom's volume. The Sc has next to no moment.", "Its binding energy with a vacancy of Ir at 2.72 Å is −0.15 eV, so they repel. There the Sc moves 0.17 Å towards the empty site. That is counted from the solute and the vacancy in cells of their own, with every cell corrected for its strain.", "The remaining notes are on the crystal's structure and ground state.", "Learned potentials relaxed some other structures of this formula and put them higher, and DFT didn't calculate them, so one may still be lower."]}, "run_times": {"this_property": ["Choice of a supercell: 4 s on 16 vCPUs (AMD EPYC).", "r²SCAN single point, 3 runs (1 atom, 10,368 k-points): 27 to 28 s each on 4 vCPUs (AMD EPYC), summing to 82 s.", "r²SCAN single point, 7 runs: from 44 s (48 atoms, 3×3×3 k-mesh, spin-polarised) to 4.3 min (47 atoms, 6×6×6 k-mesh) on 16 vCPUs (AMD EPYC), summing to 16 min.", "r²SCAN relaxation in a fixed cell, 6 runs (3×3×3 k-mesh): from 29 s (48 atoms, 4 steps) to 67 s (47 atoms, 5 steps) on 16 vCPUs (AMD EPYC), summing to 4.5 min.", "Together these used 5.6 vCPU-hours.", "Its runs, timed or not, include those on the perfect crystal, but not any shared ones behind its elements' energies and its competing phases."]}}